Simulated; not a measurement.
{"formula": "CrFeAl12", "space_group": "Amm2", "property": "magnetic ground state among collinear orders", "method": {"name": "r²SCAN", "program": "dft", "known_error": "On metals of V to Ni other than oxides and halides in our tests, it told rightly whether a magnet has a net moment or is an antiferromagnet in 82 of 96, made strong magnets' net moments 14% too large on average, and gave moments to 13 of 22 that have no magnetic order. Its competing phases and elements may have used any of our builds. Put on one zero, their energies agreed within 0.13 meV per atom in nine of ten, but about one magnetic run in fifty ended in another state."}, "notes": ["The moments are spins alone, and a site's is that within a sphere whose radius is about 0.4 of its atom's shortest bond.", "Moments that are too large can reverse the polarisation's sign, as they do in iron.", "r²SCAN puts the magnetic metals Cr, Fe and Co too low in energy beside many of their compounds, so one that has been made can seem unstable, most of all where that element is among its competing phases.", "In our tests r²SCAN made most magnetic metals' net moments too large, a few by over half. A weak moment can be several times too large, and even a large one may not be real."], "structure": {"cell": {"a": 8.787, "b": 7.498, "c": 6.427}, "sites": [["Cr", "2a", 0, 0, 0], ["Fe", "2b", 0.5, 0, 0.0794], ["Al", "4c", 0.1509, 0, 0.6781], ["Al", "4c", 0.35, 0, 0.3921], ["Al", "4d", 0, 0.1849, 0.3261], ["Al", "4e", 0.5, 0.1827, 0.7495], ["Al", "8f", 0.2534, 0.1743, 0.0349]], "relaxed_in": "r²SCAN", "starting_structure": "a guess, made by putting other elements into another crystal's structure, and relaxing or resizing it with learned potentials"}, "values": {"magnetic_order": "ferrimagnetic", "kind_of_order_is_decided_in_this_method": true, "net_moment_μB_per_formula_unit": 0.46, "magnetisation_T": 0.025, "site_moments_μB": {"Cr": 1.12, "Fe": -0.7}, "spin_polarisation_at_fermi_level_percent": -17}, "ground_state": {"method": "r²SCAN", "program": "dft", "energy_above_hull_meV_per_atom": 33}, "notes_on_the_results": {"notes": ["The polarisation is averaged over about 0.1 eV, and is negative since it favours the minority spin.", "Spins are opposed in all of the Cr–Fe pairs at 4.42 Å and in none of the Cr–Cr pairs at 4.94 Å.", "This is the lowest state found from seven collinear starts. With the two compared states relaxed and with the full k-points, this state lies 12.0 meV per Cr or Fe atom below the state without moments."]}}